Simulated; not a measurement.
{"formula": "Ca3Cu2Br8", "space_group": "C2/m", "property": "band gap", "method": {"name": "HSE06, without phonons or spin–orbit coupling, but for the values that name the coupling", "program": "dft"}, "notes": ["Coordinates of k are in the reciprocal axes of the conventional cell.", "The remaining notes are on the crystal's structure and ground state.", "r²SCAN binds monovalent Cu in halides too weakly against divalent Cu and the metal, by 0.3 to 0.5 eV for each Cu atom in our tests against measurement. So it makes the real CuCl, CuBr and CuI unstable, and halides with less Cu too stable."], "structure": {"cell": {"a": 13.583, "b": 8.284, "c": 7.151, "beta": 110.53}, "sites": [["Ca", "2a", 0, 0, 0], ["Ca", "4h", 0, 0.256, 0.5], ["Cu", "4i", 0.3976, 0, 0.9302], ["Br", "4i", 0.1244, 0, 0.7466], ["Br", "4i", 0.3709, 0, 0.2442], ["Br", "8j", 0.1275, 0.2513, 0.2509]], "relaxed_in": "r²SCAN+rVV10", "starting_structure": "a calculated one from the Alexandria database"}, "values": {"band_gap_eV": 4.09, "gap_type": "indirect, but nearly direct", "valence_top_at": "zone-boundary point k = (1, 0, 0)", "conduction_bottom_at": "Γ", "least_direct_gap_eV": 4.11, "least_direct_gap_at": "Γ", "band_gap_with_spin_orbit_eV": 4.06}, "ground_state": {"method": "r²SCAN+rVV10", "program": "dft", "energy_above_hull_meV_per_atom": 31, "band_gap_eV": 2.69, "magnetic_order": "none"}, "notes_on_the_results": {"notes": ["The gap with spin–orbit coupling is HSE06's, less the 0.03 eV that the coupling takes from the gap in r²SCAN on this structure."], "on_the_method": {"known_error": "In our tests on ten ionic halides to which it gave 4 to 6 eV, HSE06 was 1.1 to 2.6 eV narrower than the measured band gap."}}, "run_times": {"this_property": ["HSE06 single point with band energies (13 atoms, 30 k-points, bands at 4 k-points): 31 s on 16 vCPUs (Intel Xeon).", "r²SCAN single point (13 atoms, 30 k-points): 11 s on 4 vCPUs (Intel Xeon).", "r²SCAN single point (13 atoms, 120 k-points): 9 s on 16 vCPUs (Intel Xeon).", "r²SCAN single point with band energies (13 atoms, 30 k-points, bands at 61 k-points): 8 s on 16 vCPUs (Intel Xeon).", "r²SCAN single point with band energies (13 atoms, 30 k-points, bands at 11 k-points): 22 s on 4 vCPUs (Intel Xeon).", "r²SCAN+SOC single point with band energies (13 atoms, 30 k-points, with a search for the band edges over many further k-points): 21 s on 16 vCPUs (Intel Xeon).", "Together these used 21 vCPU-minutes.", "Of these, the runs added for a study of the band edges with spin–orbit coupling (methods run: r²SCAN, r²SCAN+SOC) used 12 vCPU-minutes.", "A calculation may also rest on runs that weren't added for it."]}}